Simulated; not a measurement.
{"formula": "ZrZn", "space_group": "Pm-3m", "property": "electron–phonon coupling and superconductivity", "method": {"name": "Harmonic phonons and their coupling to the electrons by linear response in r²SCAN, without spin–orbit coupling, and then the isotropic Eliashberg equations, with an assumed μ* of 0.13, the conventional value (arXiv:cond-mat/9604124), which we take at the phonons' root mean square energy", "program": "dft", "known_error": "In our tests on 39 superconductors it gave 0.3 to 5.5 times the measured transition temperature, and typically 1.3 times, on 20 its λ was typically 1.5 times the value inferred from experiment, and a few metals that hardly superconduct, or don't, got transitions of up to 12 K."}, "notes": ["The mesh of phonons stands for a supercell 14 Å wide. The electrons' smearing of 0.4 eV, with which the phonons were calculated, can hide a weak charge-density wave. For the sums over the Fermi surface, the phonons and their coupling were interpolated onto a much denser mesh.", "With an eighth of the points on the mesh for the Fermi surface, λ comes out within 1%. The full mesh's density of states is within 3% of the converged one. The phonons' own mesh wasn't refined. At q = (0.5, 0, 0) and q = (0.5, 0.5, 0) in the reciprocal axes of the cell that is given, where a distortion would double the primitive cell, the phonons are merely interpolated, so an instability there could be missed.", "A transition temperature of zero means that none was found down to 0.1 K."], "caution": "Some of these results are doubtful; see the notes after them.", "values": {"electron_phonon_coupling_lambda": 0.08, "lambda_by_the_element_that_moves": {"Zr": 0.04, "Zn": 0.04}, "three_lowest_branches_share_of_lambda_percent": 77, "most_strongly_coupled_share_of_the_zone_that_gives_half_of_lambda_percent": 14, "superconducting_temperature_K": 0.0, "superconducting_temperature_at_other_mu_star_K": {"0.10": 0, "0.16": 0}, "superconducting_temperature_anisotropic_K": 0.0, "sommerfeld_coefficient_with_phonon_enhancement_mJ_per_K2_per_mol_of_formula_units": 0.71, "states_of_both_spins_at_fermi_level_per_eV_per_atom": 0.14, "plasma_energy_eV": 1.9, "root_mean_square_fermi_speed_1e6_m_per_s": 0.42, "coupling_weighted_logarithmic_mean_phonon_energy_meV": 12, "coupling_weighted_root_mean_square_phonon_energy_meV": 15, "lambda_times_mean_square_phonon_energy_meV2": 19, "phonon_energy_below_which_half_of_lambda_lies_meV": 13, "highest_phonon_energy_meV": 31}, "structure": {"cell": {"a": 3.323}, "sites": [["Zr", "1a", 0, 0, 0], ["Zn", "1b", 0.5, 0.5, 0.5]], "relaxed_in": "r²SCAN", "starting_structure": "a measured one from the Crystallography Open Database"}, "ground_state": {"method": "r²SCAN", "program": "dft", "energy_above_hull_meV_per_atom": 0, "magnetic_order": "none"}, "notes_on_the_results": {"notes": ["The density of states is averaged over much less than 0.1 eV, and a mean over that range differs from it."]}, "run_times": {"this_property": ["r²SCAN single point (2 atoms, 256 k-points): 5 s on 4 vCPUs (AMD EPYC).", "r²SCAN relaxation, 2 runs (2 atoms, 2 steps): 6 s (2,916 k-points) and 10 s (5,488 k-points) on 4 vCPUs (AMD EPYC).", "r²SCAN DFPT electron–phonon coupling with its ground state, Boltzmann resistivity and Eliashberg equations (2 atoms, 1,458 k-points, 54-point q-mesh, 35,152-point fine k- and q-mesh): 10 min on 16 vCPUs (AMD EPYC).", "Together these used 2.8 vCPU-hours."]}}